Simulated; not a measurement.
{"formula": "BaCuSF", "space_group": "P4/nmm", "property": "relaxed structure and ground state", "method": {"name": "revPBE", "program": "dft", "in_general": "The crystal is relaxed with density functional theory in a plane-wave PAW code, using revPBE, a GGA functional, with spin. DFT starts from a learned potential's guess (PET-MAD or PET-OMat) where that lies near the starting structure, and from the starting structure too where the guess goes far. A few collinear magnetic orders are tried wherever a moment survives, and the relaxation keeps the starting symmetry unless such an order lowers it. All this is at 0 K, for perfectly ordered crystals, without zero-point energy, spin–orbit coupling, a Hubbard U or long-range dispersion forces."}, "structure": {"origin_choice": 2, "cell": {"a": 4.172, "c": 9.195}, "sites": [["Ba", "2c", 0.25, 0.25, 0.3209], ["Cu", "2a", 0.75, 0.25, 0], ["S", "2c", 0.25, 0.25, 0.8568], ["F", "2b", 0.75, 0.25, 0.5]], "relaxed_in": "revPBE", "starting_structure": "a calculated one from the Materials Project", "before_relaxation": {"space_group": "P4/nmm", "origin_choice": 2, "cell": {"a": 4.13, "c": 9.106}, "sites": [["Ba", "2c", 0.25, 0.25, 0.3199], ["Cu", "2a", 0.75, 0.25, 0], ["S", "2c", 0.25, 0.25, 0.8565], ["F", "2b", 0.75, 0.25, 0.5]]}}, "values": {"volume_Å3_per_atom": 20.01, "density_g_per_cm3": 5.23, "formation_energy_eV_per_atom": -1.969, "band_gap_eV": 1.66, "least_direct_gap_eV": 1.66, "magnetic_order": "none"}, "notes_on_the_results": {"notes": ["Relaxed BaCuSF: space group P4/nmm, 8 atoms in the primitive cell, 20.01 Å³ per atom, 5.23 g/cm³", "Neighbours: Ba has 4 F at 2.66 Å and 4 S at 3.37 Å [BaF₄S₄ square antiprism]. Cu has 4 S at 2.47 Å and 4 Cu at 2.95 Å [CuS₄ tetrahedron, angles 107 to 115°]. S has 4 Cu at 2.47 Å and 4 Ba at 3.37 Å. F has 4 Ba at 2.66 Å. The shortest Ba–Cu distance is 3.61 Å.", "Formation energy: −1.969 eV per atom, from bcc Ba (space group Im-3m), fcc Cu (space group Fm-3m), orthorhombic S₈ (space group Fddd) and F₂ molecules.", "Magnetism: no moments survive from a start with parallel spins.", "Band gap (revPBE): 1.66 eV, direct, at Γ."]}, "run_times": {"this_calculation": ["revPBE single point, 2 runs (8 atoms): 5 s (64 k-points, spin-polarised) and 7 s (256 k-points) on 4 vCPUs (AMD EPYC).", "revPBE relaxation (8 atoms, 64 k-points, 6 steps): 6 s on 4 vCPUs (AMD EPYC).", "revPBE single point with band energies, 2 runs (8 atoms, 64 k-points): 5 s (bands at 3 k-points) and 7 s (bands at 58 k-points) on 4 vCPUs (AMD EPYC).", "Together these used 2.0 vCPU-minutes."]}}